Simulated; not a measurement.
{"formula": "LaPdPt2Ga2", "space_group": "P-3m1", "property": "relaxed structure and formation energy", "method": {"name": "r²SCAN", "program": "our DFT code", "known_error": "On alloys and other crystals with few anions or none in our tests, it missed measured formation enthalpies by 0.05 eV per atom and volumes by 1.5% on average. Its competing phases and elements may have used any of our builds. Put on one zero, their energies agreed within 0.13 meV per atom in nine of ten, but about one magnetic run in fifty ended in another state."}, "notes": ["A learned potential took the relaxation's first steps, and DFT finished it. No distortion of lower symmetry was looked for, except any that an order of spins or orbitals brings, so the crystal may be unstable against one.", "The values with spin–orbit coupling rest on a further run, with no atom moved. All the others leave it out. In our tests on six compounds, our DFT code and VASP differed by 0.01 eV per atom on average in the coupling's effect on the formation energy.", "The hull is built from a list of measured and predicted phases of these elements, in the same method. Most of those were relaxed by a learned potential and then loosely by DFT, which in a few left the potential's cell as it was.", "In our tests the cohesive energies of 22 transition metals missed by 0.4 eV per atom on average, and a compound carries its elements' errors in proportion.", "The states at the Fermi level are averaged over about 0.1 eV.", "The formation energy is relative to double hcp La, fcc Pd (ferromagnetic in r²SCAN, unlike the real metal; the moments lower that metal by about 10 meV per Pd atom), fcc Pt and α-Ga.", "Our list of phases has no other structure of this formula, so none was compared."], "structure": {"cell": {"a": 4.344, "c": 6.888}, "sites": [["La", "1a", 0, 0, 0], ["Pd", "1b", 0, 0, 0.5], ["Pt", "2d", "1/3", "2/3", 0.2875], ["Ga", "2d", "1/3", "2/3", 0.6683]], "relaxed_in": "r²SCAN", "before_relaxation": {"source": "a calculated one from the Alexandria database", "space_group": "P-3m1", "cell": {"a": 4.394, "c": 6.842}, "sites": [["La", "1a", 0, 0, 0], ["Pd", "1b", 0, 0, 0.5], ["Pt", "2d", "1/3", "2/3", 0.2834], ["Ga", "2d", "1/3", "2/3", 0.6716]]}}, "values": {"formation_energy_eV_per_atom": -1.002, "energy_above_hull_meV_per_atom": 0, "cohesive_energy_eV_per_atom": 5.18, "band_gap_eV": 0.0, "states_at_fermi_level_per_eV_per_atom": 0.37, "unenhanced_sommerfeld_coefficient_mJ_per_K2_per_mol_of_atoms": 0.86, "density_g_per_cm3": 11.43, "volume_Å3_per_atom": 18.76, "magnetic_order": "none", "formation_energy_with_spin_orbit_eV_per_atom": -0.983, "band_gap_with_spin_orbit_eV": 0.0, "states_at_fermi_level_with_spin_orbit_per_eV_per_atom": 0.33, "dimensions_of_bonding": 3, "is_polar": false, "nearest_neighbours_Å": {"Pt–Ga": 2.53, "Pd–Ga": 2.76, "La–Pt": 3.2}, "neighbours": {"La": "6 Pt at 3.20 Å, 6 Ga at 3.39 Å and 2 Pd at 3.44 Å", "Pd": "6 Ga at 2.76 Å, 6 Pt at 2.90 Å and 2 La at 3.44 Å", "Pt": "4 Ga (3 at 2.53 and 1 at 2.62 Å), 3 Pd at 2.90 Å and 3 La at 3.20 Å", "Ga": "4 Pt (3 at 2.53 and 1 at 2.62 Å), 3 Pd at 2.76 Å and 3 La at 3.39 Å"}, "shortest_distances_of_other_pairs_Å": {"Ga–Ga": 3.42, "Pt–Pt": 3.85}, "lowest_mixture_of_other_formulas": [{"formula": "LaPt2Ga2", "space_group": "P4/nmm", "share_of_atoms": 0.417, "formation_energy_eV_per_atom": -1.074, "structure_is_by_analogy": true}, {"formula": "LaPt2Ga", "space_group": "Pnma", "share_of_atoms": 0.333, "formation_energy_eV_per_atom": -1.121, "structure_is_from": "Alexandria"}, {"formula": "Pd2Ga", "space_group": "Pnma", "share_of_atoms": 0.25, "formation_energy_eV_per_atom": -0.645, "structure_is_from": "the Materials Project"}], "energy_above_that_mixture_meV_per_atom": -19}, "notes_on_the_results": {"notes": ["The relaxed crystal is itself among the listed phases, one from Alexandria.", "No lower state came from starting with parallel spins."]}, "run_times": {"relaxation_and_ground_state": ["The learned potential PET-MAD, first guess at the structure, which DFT may not use (6 atoms): 11 s on 4 vCPUs (Intel Xeon).", "Our DFT code, r²SCAN single point, 5 runs (6 atoms): from 8 s (108 k-points, spin-polarised) to 13 s (972 k-points) on 4 vCPUs (AMD EPYC), summing to 50 s.", "Our DFT code, r²SCAN relaxation (6 atoms, 450 k-points, 6 steps): 19 s on 4 vCPUs (AMD EPYC).", "Our DFT code, r²SCAN relaxation (6 atoms, 972 k-points, 4 steps): 8 s on 16 vCPUs (AMD EPYC).", "Our DFT code, r²SCAN single point with band energies (6 atoms, 450 k-points, bands at 254 k-points): 22 s on 4 vCPUs (AMD EPYC).", "Our DFT code, r²SCAN single point with density of states (6 atoms, 240 k-points, 1,920-point k-mesh for the density of states): 14 s on 4 vCPUs (AMD EPYC).", "Our DFT code, r²SCAN+SOC single point with density of states (6 atoms, 240 k-points, 1,920-point k-mesh for the density of states): 20 s on 16 vCPUs (AMD EPYC).", "Together these used 15 vCPU-minutes."]}}